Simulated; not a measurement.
{"reaction": "[Ru(C₆H₄O₂)(H₂O)₄]⁺ + C₆H₄O₂²⁻ ⇌ [Ru(C₆H₄O₂)₂(H₂O)₂]⁻ + 2 H₂O", "what": "Binding of C₆H₄O₂²⁻, to give Ru(III) with 2 × catecholate, at a net charge of −1", "ligand": {"name": "catecholate", "as_a_neutral_molecule": "C₆H₆O₂", "SMILES_without_its_movable_protons,_and_with_its_donors_numbered": "[O-:1]c1ccccc1[O-:2]"}, "about": "An equilibrium in water at 25 °C and infinite dilution, of the sort that decides what wet etches, cleans and polishes dissolve and keep in solution. A complex here has one central atom, and is given in its lowest form found, with whatever number of bound waters that has. Ions and ligands are crossed to fill series, so many of these species would really precipitate, polymerise or react further, or form too slowly to be seen, and none of that is considered.", "series": ["Binding of C₆H₄O₂²⁻, to give M(III) with 2 × catecholate, at a net charge of −1", "Binding of L, with a charge of −2, to give Ru(III) with 2 × L, at a net charge of −1", "Binding of C₆H₄O₂²⁻, to give Ru(III) with n × catecholate, at a net charge of +3 − 2n"], "method": {"solvent": "There are two models of the water, both inside a continuum. The fuller one gives each solute 12 explicit outer waters, beyond any that are bound to its centre. The other has no outer waters. The continuum has no hydrogen bonds, and hydrates small or highly charged ions too weakly, so without outer waters a reaction that neutralises charge is often too favourable by many powers of ten.", "structures": "The learned potential OrbMol-v2, with a cheap continuum and corrections from DFT, searched the number of bound waters, the donors, the protons' places, the shape and the conformation. The lowest forms were then relaxed in B3LYP-D4 by PySCF, in C-PCM water with SMD's radii, with def2-SVP on H to F, def2-TZVP on heavier atoms (less the main groups' f functions), and diffuse functions on N, chalcogens and halogens. They were ranked by their free energy in ωB97M-V, the main method, less 8 kJ/mol for each bound water, which is our estimate of its gain from outer waters. The lowest was given outer waters, as were any close second and any likely form with one or two more bound waters, which may last only among outer ones. The lowest of those was then taken, by that method and the potential's vibrations, or by DFT's own where those were in doubt. It's used in every method. The model with no outer waters uses the form from which that cluster was begun, which needn't be its own lowest. Except under its clusters, a species is described below as it is with no outer waters.", "outer_waters": "The learned potential searched about 250 arrangements of the outer waters on that form, and B3LYP-D4 relaxed the whole of the likeliest cluster in which the solute keeps its protons and ligands. Its vibrations are from one-sided differences of DFT's forces, less the potential's estimate of their anharmonic error. A solute X has the chemical potential of X(H₂O)₁₂, less that of (H₂O)₁₂ at a twelfth of the liquid's concentration. One minimum so stands for the liquid's many arrangements. Bound waters may come off as it relaxes, which leaves more than 12 outer ones, and those further ones are subtracted at water's own chemical potential. The solute's conformation isn't searched again among the waters, so it may keep an inner hydrogen bond that they would really open. A free ligand, or an ion with only water's ligands, usually has the mean of two or three independent searches. Any CCSD(T) value with outer waters is ωB97M-V's, plus what CCSD(T) changes in the reaction without them, in which each proton is for this counted as H₃O⁺ less H₂O. There is none if a species has another form among the waters.", "free_energies": "All methods share the terms for nuclear motion: a rigid rotor with B3LYP-D4's unscaled harmonic vibrations, from differences of its forces, with Grimme's free-rotor entropy for modes under about 100 cm⁻¹. Small imaginary wavenumbers, which waters' nearly free turns often give, count as real. The terms include the spin's multiplicity and the symmetry number, which for a complex and its clusters is that of its donors on the nearest ideal polyhedron, halved if it's chiral and its ligand isn't. A linear complex has the whole molecule's, if that is larger. Other forms, conformers and orbital degeneracy aren't counted. Solutes are at 1 mol/L, and water is the pure liquid.", "stand_ins": "So it searched again, with a closed-shell element standing in for the centre, for the forms and outer waters of [Ru(C₆H₄O₂)₂(H₂O)₂]⁻. DFT relaxed both results with the real element, and the second was taken if it was clearly lower or a new form.", "energies": "Final energies are single points by PySCF, in the def2-TZVPD basis with density fitting, in SMD's continuum of water at 25 °C, with SMD18's radii for Br and I and at least 2 Å for each metal. Elements past Kr have def2's scalar-relativistic core potentials, and there is no other relativity, no spin–orbit coupling and no counterpoise correction. The second continuum is C-PCM, with 1.2 times the van der Waals radii (1.32 Å for H, and at least 2.4 Å for metals) and no surface tensions. The values in a vacuum are on the same structures. There most ions with two or more negative charges don't bind their last electrons, which only the basis holds in. Open shells are unrestricted. Several fillings of the centre's open shell were tried where its levels lie close.", "water": "With outer waters, a water molecule's chemical potential is the step from (H₂O)₁₂ to (H₂O)₁₃, by the means of about 16 searches of each. Without them, it's that of one molecule in the continuum, at 55.34 mol/L.", "properties": "Charges, spins and Wiberg's bond orders are of ωB97M-V's orbitals in SMD, in intrinsic atomic orbitals that are built on the free atoms' Hartree–Fock orbitals. The frontier levels are that calculation's too, where the lowest empty one is often a diffuse state, and the dipole is about the centre of mass.", "tests": "Of 464 species that were searched again with twice the starts, 13 came out over 14 kJ/mol lower with outer waters, which is 2.5 powers of ten in a constant, and 13 as much higher. The largest fall was 25 kJ/mol. Of 925 searches of outer waters on ions that had several, 1 ended over 25 kJ/mol above their middle one, or the lower of two. Such a stray is left out, but wouldn't be noticed in a complex with a ligand, which nearly always has only one. In 189 reactions with no outer waters, ωB97M-V/def2-QZVPPD was 2.9 kJ/mol from the main method on average (4.2% of their free energies' mean size). In 189 reactions with no outer waters, ωB97M-V by Psi4 was 0.9 kJ/mol from the main method on average (1.3% of their free energies' mean size).", "runs": "The runs below include those on rival forms, whose warnings needn't apply to the forms that are used."}, "results": [{"model": "with 12 outer waters", "equation": "[Ru(C₆H₄O₂)(H₂O)₄]⁺ + C₆H₄O₂²⁻ ⇌ [Ru(C₆H₄O₂)₂(H₂O)₂]⁻ + 2 H₂O", "known_error": "Against 553 binding constants that were measured, or follow from measured constants, ωB97M-V's values with 12 outer waters were 2.5 powers of ten off on average (50% of their mean size), with a mean error of +1.8. The other methods' average misses were: PBE0-D3(BJ) 3.3, r²SCAN-D4 2.9, CCSD(T) 2.5 (on 131). Between like-charged cases that differ only in the ion or the ligand, the 2741 changes were off by 67% of their measured mean size, and 92% of the 1754 of a power of ten or more had the right sign. Within one oxidation state, the 2708 changes were off by 67% of their measured mean size, and 92% of the 1736 of a power of ten or more had the right sign. The check of ωB97M-V, whose marks were 2 powers of ten, 50% and 85%, was missed. For the 172 with a ligand that we class, like this one, as binding by two donors, the mean error was +2.3, with a standard deviation of 1.8. For the 7 with this case's charges, the mean error was +0.3, with a standard deviation of 2.8. For the 9 with this ligand, the mean error was +2.7, with a standard deviation of 2.2. Too few have this ion to give an error for those.", "scatter": "Independent searches of one solute's outer waters scatter by about 6 kJ/mol, which here is a standard deviation of about 1.5 in the value.", "log₁₀ K of binding": {"ωB97M-V": 20.6, "PBE0-D3(BJ)": 19.7, "r²SCAN-D4": 18.4}, "agreement": "The 3 methods agree in sign, and span 2.2, or 11% of ωB97M-V's value. They share the structures and the model of the water, whose errors aren't in that spread."}, {"model": "with no outer waters", "equation": "[Ru(C₆H₄O₂)(H₂O)₄]⁺ + C₆H₄O₂²⁻ ⇌ [Ru(C₆H₄O₂)₂(H₂O)₂]⁻ + 2 H₂O", "known_error": "Against 553 binding constants that were measured, or follow from measured constants, ωB97M-V's values with no outer waters were 9.3 powers of ten off on average (185% of their mean size), with a mean error of +9.3. The other methods' average misses were: PBE0-D3(BJ) 10.0, r²SCAN-D4 10.1, LC-ωPBE-D3(BJ) 10.4, CCSD(T) 9.1 (on 188). Between like-charged cases that differ only in the ion or the ligand, the 2741 changes were off by 121% of their measured mean size, and 93% of the 1754 of a power of ten or more had the right sign. Within one oxidation state, the 2708 changes were off by 120% of their measured mean size, and 93% of the 1736 of a power of ten or more had the right sign. The check of ωB97M-V, whose marks were 2 powers of ten, 50% and 85%, was missed. For the 172 with a ligand that we class, like this one, as binding by two donors, the mean error was +9.8, with a standard deviation of 4.6. For the 7 with this case's charges, the mean error was +9.1, with a standard deviation of 3.3. For the 9 with this ligand, the mean error was +15.7, with a standard deviation of 6.3. Too few have this ion to give an error for those.", "log₁₀ K of binding": {"ωB97M-V": 33.4, "PBE0-D3(BJ)": 32.8, "r²SCAN-D4": 33.1, "LC-ωPBE-D3(BJ)": 34.1}, "agreement": "The 4 methods agree in sign, and span 1.3, or 4% of ωB97M-V's value. They share the structures and the model of the water, whose errors aren't in that spread.", "in_another_continuum": {"ωB97M-V in C-PCM": 42.7}}], "free_energy's_parts_kJ_per_mol": {"ωB97M-V energy in a vacuum": -1097.7, "ωB97M-V SMD solvation": 919.3, "B3LYP-D4 nuclear motion, with spin and symmetry": -12.2, "total with no outer waters": -190.6, "ωB97M-V change to the model with outer waters": 72.9, "total with 12 outer waters": -117.7}, "species": [{"species": "[Ru(C₆H₄O₂)(H₂O)₄]⁺", "spin": "doublet", "spins_tried": ["doublet"], "ωB97M-V_⟨S²⟩": 0.755, "coordination_number": 6, "shape": "octahedral", "opposite_each_other": ["H₂O and H₂O", "H₂O and phenolic O of C₆H₄O₂", "H₂O and phenolic O of C₆H₄O₂"], "bonds_to_the_centre": [{"donor": "phenolic O of C₆H₄O₂", "B3LYP-D4_lengths_Å": [1.986, 1.988], "ωB97M-V_bond_orders": [0.62, 0.61]}, {"donor": "H₂O", "B3LYP-D4_lengths_Å": [2.086, 2.086, 2.14, 2.142], "ωB97M-V_bond_orders": [0.34, 0.34, 0.27, 0.27]}], "ωB97M-V_charges_e": {"Ru": 1.28, "C₆H₄O₂": -1.07, "H₂O, on average": 0.2}, "ωB97M-V_spin_on_the_centre": 0.73, "most_positive_proton": {"on": "O", "ωB97M-V_charge_e": 0.445, "B3LYP-D4_bond_length_Å": 0.973}, "ωB97M-V_levels_eV": {"highest filled": -7.537, "lowest empty": -0.99}, "ωB97M-V_dipole_D": 21.63, "ωB97M-V_SMD_solvation_energy_kJ_per_mol": -364.9, "B3LYP-D4_zero_point_energy_kJ_per_mol": 495.7, "symmetry_number": 2, "searched": {"relaxations by the learned potential": 704, "constitutions ranked by DFT": 38, "forms that DFT began to relax": 25}, "other_forms": [{"form": "[Ru(C₆H₅O₂)(OH)(H₂O)₃]⁺", "spin": "doublet", "shape": "octahedral", "donors": {"phenolic OH of C₆H₅O₂": 1, "phenolic O of C₆H₅O₂": 1, "H₂O": 3, "OH": 1}, "the_ligands'_movable_protons_are_on": {"phenolic O, bound to the centre": 1}, "free_energy_above_it_with_no_outer_waters_kJ_per_mol": {"ωB97M-V": 9.9, "PBE0-D3(BJ)": 18.4, "r²SCAN-D4": 23.5, "LC-ωPBE-D3(BJ)": 6.8}}, {"form": "[Ru(C₆H₅O₂)(OH)(H₂O)₄]⁺", "spin": "doublet", "shape": "octahedral", "donors": {"phenolic O of C₆H₅O₂": 1, "H₂O": 4, "OH": 1}, "the_ligands'_movable_protons_are_on": {"phenolic O": 1}, "free_energy_above_it_with_no_outer_waters_kJ_per_mol": {"ωB97M-V": 25.9, "PBE0-D3(BJ)": 34.7, "r²SCAN-D4": 37.2, "LC-ωPBE-D3(BJ)": 28.2}}], "forms_compared_with_outer_waters": {"about": "Each is from its own search, and as DFT left it. Their free energies are by ωB97M-V and the learned potential's vibrations, and are unsure by about 10 kJ/mol. ", "forms": [{"form": "[Ru(C₆H₄O₂)(H₂O)₄]⁺", "spin": "doublet", "shape": "octahedral", "donors": {"phenolic O of C₆H₄O₂": 2, "H₂O": 4}, "free_energy_kJ_per_mol": 0}, {"form": "[Ru(C₆H₅O₂)(OH)(H₂O)₃]⁺", "spin": "doublet", "shape": "octahedral", "donors": {"phenolic OH of C₆H₅O₂": 1, "phenolic O of C₆H₅O₂": 1, "H₂O": 3, "OH": 1}, "the_ligands'_movable_protons_are_on": {"phenolic O, bound to the centre": 1}, "free_energy_kJ_per_mol": 21}]}, "its_clusters_with_outer_waters": [{"hydrogen_bonds_given_to_the_outer_waters": 8, "hydrogen_bonds_taken_from_them": 5, "ωB97M-V_charge_on_them_e": 0.41, "B3LYP-D4_bonds_to_the_centre_Å": {"phenolic O of C₆H₄O₂": [1.981, 2.022], "H₂O": [2.066, 2.068, 2.12, 2.159]}, "ωB97M-V_chemical_potential_less_that_with_no_outer_waters_kJ_per_mol": -55.1}]}, {"species": "C₆H₄O₂²⁻", "spin": "singlet", "ωB97M-V_most_negative_donor's_charge_e": -0.92, "ωB97M-V_levels_eV": {"highest filled": -6.271, "lowest empty": 1.374}, "ωB97M-V_dipole_D": 12.17, "ωB97M-V_SMD_solvation_energy_kJ_per_mol": -926.7, "B3LYP-D4_zero_point_energy_kJ_per_mol": 218.0, "symmetry_number": 2, "searched": {"relaxations by the learned potential": 132, "constitutions ranked by DFT": 1, "forms that DFT began to relax": 3}, "its_clusters_with_outer_waters": [{"hydrogen_bonds_given_to_the_outer_waters": 0, "hydrogen_bonds_taken_from_them": 6, "ωB97M-V_charge_on_them_e": -0.68, "ωB97M-V_chemical_potential_less_that_with_no_outer_waters_kJ_per_mol": -67.7}, {"hydrogen_bonds_given_to_the_outer_waters": 0, "hydrogen_bonds_taken_from_them": 6, "ωB97M-V_charge_on_them_e": -0.68, "ωB97M-V_chemical_potential_less_that_with_no_outer_waters_kJ_per_mol": -67.4}, {"hydrogen_bonds_given_to_the_outer_waters": 0, "hydrogen_bonds_taken_from_them": 6, "ωB97M-V_charge_on_them_e": -0.65, "ωB97M-V_chemical_potential_less_that_with_no_outer_waters_kJ_per_mol": -65.4}]}, {"species": "[Ru(C₆H₄O₂)₂(H₂O)₂]⁻", "spin": "doublet", "spins_tried": ["doublet", "quartet"], "ωB97M-V_⟨S²⟩": 0.754, "coordination_number": 6, "shape": "octahedral", "opposite_each_other": ["H₂O and phenolic O of C₆H₄O₂", "H₂O and phenolic O of C₆H₄O₂", "phenolic O of C₆H₄O₂ and phenolic O of C₆H₄O₂"], "bonds_to_the_centre": [{"donor": "phenolic O of C₆H₄O₂", "B3LYP-D4_lengths_Å": [1.989, 1.99, 2.05, 2.05], "ωB97M-V_bond_orders": [0.56, 0.56, 0.44, 0.44]}, {"donor": "H₂O", "B3LYP-D4_lengths_Å": [2.165, 2.165], "ωB97M-V_bond_orders": [0.25, 0.25]}], "ωB97M-V_charges_e": {"Ru": 1.25, "C₆H₄O₂, on average": -1.28, "H₂O, on average": 0.16}, "ωB97M-V_spin_on_the_centre": 0.8, "most_positive_proton": {"on": "O", "ωB97M-V_charge_e": 0.436, "B3LYP-D4_bond_length_Å": 0.972}, "ωB97M-V_levels_eV": {"highest filled": -7.004, "lowest empty": 0.053}, "ωB97M-V_dipole_D": 8.19, "ωB97M-V_SMD_solvation_energy_kJ_per_mol": -310.7, "B3LYP-D4_zero_point_energy_kJ_per_mol": 587.7, "symmetry_number": 1.0, "searched": {"relaxations by the learned potential": 3312, "constitutions ranked by DFT": 266, "forms that DFT began to relax": 78}, "other_forms": [{"form": "[Ru(C₆H₄O₂)(C₆H₅O₂)(OH)(H₂O)₂]⁻", "spin": "doublet", "shape": "octahedral", "donors": {"phenolic O of C₆H₄O₂": 2, "phenolic O of C₆H₅O₂": 1, "H₂O": 2, "OH": 1}, "the_ligands'_movable_protons_are_on": {"phenolic O": 1}, "free_energy_above_it_with_no_outer_waters_kJ_per_mol": {"ωB97M-V": 22.9, "PBE0-D3(BJ)": 28.3, "r²SCAN-D4": 28.5, "LC-ωPBE-D3(BJ)": 24.6}}, {"form": "[Ru(C₆H₄O₂)₂]⁻", "spin": "quartet", "shape": "square planar", "donors": {"phenolic O of C₆H₄O₂": 4}, "free_energy_above_it_with_no_outer_waters_kJ_per_mol": {"ωB97M-V": 38.6, "PBE0-D3(BJ)": 9.1, "r²SCAN-D4": 11.0, "LC-ωPBE-D3(BJ)": 18.0}}], "B3LYP-D4_harmonic_wavenumbers_cm⁻¹": "71i 25 48 82 97 108 123 143 148 166 174 215 228 262 288 315 329 333 341 350 365 462 467 512 520 521 536 546 552 578 579 624 629 643 648 669 686 755 756 761 762 805 807 866 866 870 872 942 943 982 982 1038 1038 1108 1109 1141 1142 1222 1225 1276 1278 1285 1288 1360 1361 1472 1473 1496 1497 1588 1594 1610 1610 1620 1621 3163 3163 3169 3169 3178 3178 3189 3189 3729 3729 3802 3802", "B3LYP-D4_atoms_Å": "Ru 0.000 0.000 0.000; O 1.704 0.303 -1.098; C 1.592 -0.329 -2.273; C 2.482 -0.144 -3.342; C 2.312 -0.857 -4.537; C 1.255 -1.765 -4.673; C 0.360 -1.967 -3.613; C 0.518 -1.259 -2.415; O -0.287 -1.435 -1.348; H 3.306 0.567 -3.225; H 3.010 -0.698 -5.364; H 1.122 -2.318 -5.607; H -0.469 -2.675 -3.703; O -1.792 -0.312 0.946; C -2.781 0.190 0.195; C -4.142 -0.054 0.439; C -5.122 0.523 -0.380; C -4.754 1.353 -1.447; C -3.399 1.612 -1.700; C -2.410 1.039 -0.891; O -1.095 1.277 -1.061; H -4.419 -0.702 1.276; H -6.178 0.320 -0.183; H -5.520 1.799 -2.087; H -3.095 2.261 -2.527; O 1.107 -1.343 1.288; O 0.479 1.520 1.466; H 0.809 -2.267 1.233; H 2.056 -1.369 1.078; H -0.206 1.617 2.150; H 0.586 2.407 1.084", "its_clusters_with_outer_waters": [{"hydrogen_bonds_given_to_the_outer_waters": 4, "hydrogen_bonds_taken_from_them": 8, "ωB97M-V_charge_on_them_e": -0.24, "B3LYP-D4_bonds_to_the_centre_Å": {"phenolic O of C₆H₄O₂": [1.993, 2.002, 2.068, 2.075], "H₂O": [2.104, 2.146]}, "ωB97M-V_chemical_potential_less_that_with_no_outer_waters_kJ_per_mol": -67.1}], "the_first_cluster's_B3LYP-D4_atoms_Å": "Ru 0.000 0.000 0.000; O 1.625 0.350 -1.230; C 1.519 -0.390 -2.355; C 2.422 -0.288 -3.419; C 2.266 -1.099 -4.552; C 1.209 -2.013 -4.624; C 0.300 -2.126 -3.562; C 0.448 -1.320 -2.424; O -0.366 -1.414 -1.355; H 3.244 0.428 -3.347; H 2.974 -1.012 -5.380; H 1.086 -2.644 -5.507; H -0.529 -2.837 -3.603; O -1.744 -0.409 1.046; C -2.796 0.095 0.365; C -4.125 -0.214 0.678; C -5.171 0.340 -0.074; C -4.894 1.207 -1.137; C -3.568 1.528 -1.456; C -2.519 0.976 -0.714; O -1.219 1.262 -0.964; H -4.328 -0.894 1.510; H -6.205 0.088 0.174; H -5.711 1.636 -1.724; H -3.334 2.204 -2.282; O 1.197 -1.243 1.204; O 0.529 1.512 1.429; H 1.018 -2.230 1.131; H 2.155 -1.095 1.016; H -0.029 1.405 2.244; H 0.312 2.405 1.040; O 4.288 -2.867 -0.615; H 4.702 -3.404 0.077; H 4.140 -1.987 -0.200; O 1.913 2.936 -1.850; H 1.889 1.982 -1.569; H 1.238 2.960 -2.558; O -0.149 3.630 -0.055; H 0.651 3.588 -0.625; H -0.724 2.943 -0.464; O 0.626 -3.796 0.973; H 0.966 -3.964 0.062; H -0.353 -3.673 0.907; O -2.041 -3.139 1.044; H -2.399 -3.177 0.132; H -1.914 -2.166 1.172; O 3.309 1.906 1.861; H 2.341 1.754 1.805; H 3.466 2.657 1.242; O -1.248 0.851 3.337; H -1.549 0.271 2.586; H -0.900 0.244 4.008; O 3.651 -0.360 0.327; H 3.726 0.408 0.942; H 3.010 -0.038 -0.360; O 1.952 -4.091 -1.441; H 2.782 -3.628 -1.169; H 1.563 -3.520 -2.124; O -2.778 -2.592 -1.646; H -1.901 -2.130 -1.590; H -3.426 -1.900 -1.440; O -0.385 2.196 -3.407; H -0.728 1.839 -2.551; H 0.027 1.430 -3.836; O 3.664 3.979 0.018; H 3.345 4.822 0.374; H 3.027 3.747 -0.694"}], "run_times": ["a search by a learned potential (OrbMol-v2, with a cheap continuum), with single points by B3LYP-D4 in C-PCM water in PySCF, 4 runs (3 to 31 atoms): 18 to 1,076 s each on 8 vCPUs (AMD EPYC, Intel Xeon).", "relaxation of the likeliest forms by B3LYP-D4 in C-PCM water, in PySCF, 15 runs (28 to 37 atoms): 536 to 5,827 s each on 16 vCPUs (AMD EPYC, Intel Xeon).", "a search by a learned potential (OrbMol-v2, with a cheap continuum), with single points and forces by B3LYP-D4 in C-PCM water in PySCF, 2 runs (28 to 31 atoms): 1,369 to 1,381 s each on 8 vCPUs (AMD EPYC).", "relaxation of the likeliest forms by B3LYP-D4 in C-PCM water, in PySCF, 2 runs (3 to 12 atoms): 17 to 85 s each on 4 vCPUs (AMD EPYC).", "vibrations by B3LYP-D4 in C-PCM water, in PySCF, 2 runs (3 to 12 atoms): 5 to 221 s each on 4 vCPUs (AMD EPYC).", "def2-TZVPD single points in PySCF, in four functionals in SMD water, and in ωB97M-V also in C-PCM and a vacuum, 8 runs (3 to 25 atoms): 11 to 2,078 s each on 4 vCPUs (AMD EPYC, Intel Xeon).", "def2-TZVPD single points in PySCF, in four functionals in SMD water, and in ωB97M-V also in C-PCM and a vacuum, 12 runs (25 to 31 atoms): 1,157 to 2,589 s each on 8 vCPUs (AMD EPYC, Intel Xeon).", "vibrations by B3LYP-D4 in C-PCM water, in PySCF, 3 runs (25 atoms): 970 to 1,403 s each on 16 vCPUs (AMD EPYC, Intel Xeon).", "vibrations by B3LYP-D4 in C-PCM water, in PySCF, 4 runs (28 to 34 atoms): 955 to 1,595 s each on 32 vCPUs (AMD EPYC, Intel Xeon).", "a search of outer waters by a learned potential (OrbMol-v2, with a cheap continuum), 6 runs (48 to 67 atoms): 1,015 to 2,180 s each on 32 vCPUs (AMD EPYC).", "relaxation with outer waters by B3LYP-D4 in C-PCM water, in PySCF, 4 runs (61 to 67 atoms): 1,789 to 4,050 s each on 32 vCPUs (AMD EPYC).", "def2-TZVPD single points in PySCF, in three functionals in SMD water, 2 runs (61 atoms): 1,438 to 1,578 s each on 32 vCPUs (AMD EPYC, Intel Xeon).", "vibrations with outer waters by B3LYP-D4 in C-PCM water, in PySCF, 18 runs (48 to 67 atoms): 985 to 4,063 s each on 32 vCPUs (AMD EPYC, Intel Xeon).", "relaxation with outer waters by B3LYP-D4 in C-PCM water, in PySCF, 3 runs (48 atoms): 545 to 1,096 s each on 16 vCPUs (AMD EPYC).", "def2-TZVPD single points in PySCF, in three functionals in SMD water, 3 runs (48 atoms): 778 to 1,150 s each on 16 vCPUs (AMD EPYC, Intel Xeon).", "a search by a learned potential (OrbMol-v2, with a cheap continuum), with single points by B3LYP-D4 in C-PCM water in PySCF, 4 runs (34 to 40 atoms): 981 to 2,647 s each on 16 vCPUs (AMD EPYC).", "a search by a learned potential (OrbMol-v2, with a cheap continuum), with single points and forces by B3LYP-D4 in C-PCM water in PySCF, 4 runs (37 atoms): 2,340 to 4,248 s each on 16 vCPUs (AMD EPYC).", "a search by a learned potential (OrbMol-v2, with a cheap continuum and a closed-shell stand-in for the centre), with single points by B3LYP-D4 in C-PCM water in PySCF, 2 runs (34 to 37 atoms): 1,541 to 1,646 s each on 16 vCPUs (AMD EPYC, Intel Xeon).", "a search by a learned potential (OrbMol-v2, with a cheap continuum and a closed-shell stand-in for the centre), with single points and forces by B3LYP-D4 in C-PCM water in PySCF, 4 runs (34 to 37 atoms): 1,920 to 4,547 s each on 16 vCPUs (AMD EPYC).", "def2-TZVPD single points in PySCF, in four functionals in SMD water, and in ωB97M-V also in C-PCM and a vacuum, 9 runs (34 to 37 atoms): 1,160 to 1,414 s each on 16 vCPUs (AMD EPYC, Intel Xeon).", "a search of outer waters by a learned potential (OrbMol-v2, with a cheap continuum), with a closed-shell stand-in for the centre (67 atoms): 1,401 s on 32 vCPUs (Intel Xeon).", "def2-TZVPD single points in PySCF, in three functionals in SMD water (67 atoms): 1,937 s on 60 vCPUs (Intel Xeon)."]}